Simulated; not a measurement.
{"title": "On α-AlF₃(01-12) at its fivefold site, one Al atom takes 3 tfac in exchange for the surface's halide", "sort": "ligand exchange", "process": "A model of a step in thermal atomic layer etching. Materials and reagents are varied systematically, so this pair needn't be a known or workable etch.", "surface": "α-AlF₃(01-12) at its fivefold site. The reacting atom is one of the top Al atoms, chosen for its low coordination. It starts with 5 F as neighbours, of which no F is terminal.", "notation": "Each energy is that of its equation's right side less the left, so it's negative where energy is released. What isn't in square brackets is a gas. tfac is trifluoroacetylacetonate.", "series": [{"series": "On fluorides and fluorinated surfaces, a metal atom takes 3 tfac in exchange for the surface's halide", "what_changes": "the surface", "here": "α-AlF₃(01-12) at its fivefold site"}, {"series": "On surfaces of AlF₃, a metal atom takes 3 tfac in exchange for the surface's halide", "what_changes": "the face or the site", "here": "α-AlF₃(01-12) at its fivefold site"}, {"series": "On α-AlF₃(01-12) at its fivefold site, one Al atom takes 3 of an anionic ligand in exchange for the surface's halide", "what_changes": "the ligand", "here": "tfac"}, {"series": "On α-AlF₃(01-12) at its fivefold site, one Al atom takes one tfac after another", "what_changes": "their number", "here": 3}, {"series": "On fluorides and fluorinated surfaces, a metal atom takes as many tfac as its valence", "what_changes": "the surface", "here": "α-AlF₃(01-12) at its fivefold site"}], "method": {"slab": "The slab was cut from the crystal, at r²SCAN+rVV10's lattice, as a stoichiometric and nonpolar one whose ending the learned potential PET-MAD chose. Both its sides were relaxed in r²SCAN+rVV10 before its lowest atoms were held. For this record DFT relaxed all but the 56 held atoms of the slab's 192 (Al₄₈F₁₄₄), in a periodic cell of 13.87 by 13.87 Å at 88° (1.92 nm²) that is 30 Å high.", "dft": "Plane-wave PAW DFT in our DFT code, with a cutoff of 570 eV (around which the plane waves fade out), the Γ point alone, Gaussian smearing of 0.02 eV and a dipole correction. Each gas is one molecule in a box, at the same cutoff. Structures were converged on r²SCAN+rVV10's own forces, to 0.03 eV/Å unless a doubt says otherwise, by our optimiser, in which a learned potential only chooses the next point. Each energy is then a single point with a search for lower electronic states, magnetic ones included. The values in HSE06-D3(BJ), rev-vdW-DF2, RPBE and ωB97M-V are such single points on r²SCAN+rVV10's structures, and not those methods' own minima or saddles. RPBE has no dispersion term, so can put a state that dispersion binds, as it does a large adsorbed molecule, far too high.", "search": "Each changed surface was searched with the potential PET-MAD-S 1.6, learned from r²SCAN without spin, with D3(BJ) added, in 432 to 576 relaxations from random starts, short hot dynamics, ligands placed anew and hops of anions. Only forms in which every ligand is whole and bonded to the reacting atom, and no other metal atom has moved by over 1.6 Å, were counted. Those counts include a deeper search, from new starts and with more moves of anions, for the surface with 2 tfac on its Al atom and 2 F fewer, the surface with 3 tfac on its Al atom and 3 F fewer and the surface without its Al atom and 3 F. The vacancy was also searched without the limit on moves. More starts were then made from these states' forms and their relatives' (with other ligands, or more or fewer, on this slab or a like one), and most were first relaxed and ranked with a second learned potential. Such a start led DFT to the given form of [the surface with 3 tfac on its Al atom and 3 F fewer] and [the surface without its Al atom and 3 F, with its other metal atoms free to change sites]. This record's counts and times leave out that ranking, and the starts that weren't kept. Molecules' shapes and spins were searched with the learned potential OrbMol-v2. DFT relaxed the lowest one or few of each, and its own lowest is given. A lower form may exist.", "crystal": "The bulk crystal is AlF₃ in the space group R-3c, relaxed in r²SCAN+rVV10, with a 5×5×5 mesh of k-points."}, "known_errors": ["This sort missed our check against the temperatures at which chlorosilanes and TiCl₄ begin to etch fluoride powders, which tests only an order. Over 17 cases, the energy of an atom's whole removal from one flat face in r²SCAN+rVV10 put 28 of 38 like pairs (74%) in the measured order, where the mark was 75% and chance gives 50%. Those cases rest on seven slabs, and no other ligand or sort of surface was tested.", "A search with twice the effort and another seed led DFT to a form of one of the changed surfaces over 0.1 eV lower in 11 of 46 repeated cases (by up to 1.33 eV). Those repeats were made without any deeper search. On halides, slabs with 1.5 to 2.1 times the atoms changed 12 cases' energies by 0.076 eV on average (2.1% of their mean size), and by at most 0.22. VASP, on the same structures and where it found the same total moments, changed 26 cases' energies by 0.035 eV on average (1.3% of their mean size), and by at most 0.18. A finer k-mesh changed 24 cases' energies by 0.007 eV on average (0.2% of their mean size), and by at most 0.08.", "With two or more ligands on the atom, one search alone can miss a far lower form. ", "Molecules and crystals passed our check of the changes between like cases, against measured or tabulated enthalpies, which include the vibrations that these energies lack. r²SCAN+rVV10's mean errors, with their shares of the enthalpies' mean size, were 0.17 eV (5%) for 19 sublimations of halides, 0.10 eV (9%) for 13 gaseous dimers and adducts, 0.31 eV (33%) for 9 gas reactions that each exchange two to four F for Cl (half of it from InF₃ alone) and 0.33 eV (35%) for 4 reactions that form gaseous acetylacetonates. In the first two groups its values mostly lie above the enthalpies. On r²SCAN+rVV10's structures the four shares were 4, 8, 50 and 52% in HSE06-D3(BJ); 11, 10, 39 and 46% in rev-vdW-DF2; 43, 42, 41 and 53% in RPBE; 4, 5, 35 and 24% in ωB97M-V.", "Energies are electronic ones, extrapolated to no smearing, with no zero-point, thermal or entropy terms and no spin–orbit coupling. They hold for this slab and coverage, and the slab's size wasn't varied for this case.", "These are differences between minima. No barrier was calculated, nor any decomposition of the ligands, and each gas is the one written molecule, though some would condense or form larger ones."], "values": [{"quantity": "energy to take up the last ligand from its acid", "definition": "[the surface with 2 tfac on its Al atom and 2 F fewer] + Htfac → [the surface with 3 tfac on its Al atom and 3 F fewer] + HF", "eV": {"r²SCAN+rVV10": 1.16, "HSE06-D3(BJ)": 1.32, "rev-vdW-DF2": 1.2}}, {"quantity": "energy for the atom to leave with its ligands", "definition": "[the surface with 3 tfac on its Al atom and 3 F fewer] → [the surface without its Al atom and 3 F] + Al(tfac)₃", "eV": {"r²SCAN+rVV10": 3.9, "HSE06-D3(BJ)": 2.99, "rev-vdW-DF2": 2.77, "ωB97M-V": 3.72}}, {"quantity": "energy for the atom to leave as its plain halide", "definition": "[the starting surface] → [the surface without its Al atom and 3 F] + AlF₃", "eV": {"r²SCAN+rVV10": 5.7, "HSE06-D3(BJ)": 5.23, "rev-vdW-DF2": 4.76, "RPBE": 3.24, "ωB97M-V": 5.46}, "agreement": "The 4 methods with dispersion agree on the sign, and span 0.94 eV, or 16% of r²SCAN+rVV10's value. RPBE, without dispersion, has the same sign as r²SCAN+rVV10."}, {"quantity": "energy of the whole removal from this site", "definition": "[the starting surface] + 3 Htfac → [the surface without its Al atom and 3 F] + Al(tfac)₃ + 3 HF", "eV": {"r²SCAN+rVV10": 4.34, "HSE06-D3(BJ)": 3.93, "rev-vdW-DF2": 3.73, "RPBE": 2.99, "ωB97M-V": 3.96}, "agreement": "The 4 methods with dispersion agree on the sign, and span 0.61 eV, or 14% of r²SCAN+rVV10's value. RPBE, without dispersion, has the same sign as r²SCAN+rVV10."}, {"quantity": "energy of the vacancy's healing", "definition": "[the surface without its Al atom and 3 F] → [the surface without its Al atom and 3 F, with its other metal atoms free to change sites]", "eV": {"r²SCAN+rVV10": -0.71, "HSE06-D3(BJ)": -0.54, "rev-vdW-DF2": -0.72, "RPBE": -0.78, "ωB97M-V": -0.74}, "agreement": "The 4 methods with dispersion agree on the sign, and span 0.20 eV, or 28% of r²SCAN+rVV10's value. RPBE, without dispersion, has the same sign as r²SCAN+rVV10."}, {"quantity": "energy of the whole removal from the bulk crystal", "definition": "[one Al atom's share of the bulk crystal] + 3 Htfac → Al(tfac)₃ + 3 HF", "eV": {"r²SCAN+rVV10": 2.07, "HSE06-D3(BJ)": 1.84, "rev-vdW-DF2": 1.81, "RPBE": 1.56, "ωB97M-V": 1.76}, "agreement": "The 4 methods with dispersion agree on the sign, and span 0.31 eV, or 15% of r²SCAN+rVV10's value. RPBE, without dispersion, has the same sign as r²SCAN+rVV10."}], "notes": ["In the search for the surface with 2 tfac on its Al atom and 2 F fewer, the learned potential met a form 1.87 eV below its own lowest, in which a ligand was no longer bonded to the reacting atom, and which DFT didn't calculate. That form was passed over, so the state may be metastable.", "In the search for the surface with 3 tfac on its Al atom and 3 F fewer, the learned potential met a form 2.52 eV below the given one, in which a ligand was no longer bonded to the reacting atom, and which DFT didn't calculate. That form was passed over, so the state may be metastable.", "The energies of leaving and removal are to the vacancy at the atom's own site. Adding the energy of healing gives them once its neighbours have moved."], "states": {"about": "All of these are r²SCAN+rVV10's, unless a key names another method. An atom's number is its place in the cell, and a bonded neighbour is any atom within about 1.3 times the sum of the covalent radii. A slab's gap and edges are those of the whole thin slab at its k-points, surface states and underside included, so they aren't the material's own. Where a molecule has no bound empty level, its LUMO is a state of its box. The dipole is the whole cell's, and is positive where its positive end is on top. Numbers differ from state to state. Positions are those of the reacting atom, its ligands and their bonded neighbours, or of the atoms around a vacancy, with the vacuum along +z.", "each": [{"state": "the starting surface", "formula": "Al₄₈F₁₄₄", "bonded_neighbours_Å": {"Al16": "F102 1.73, F103 1.75, F101 1.76, F100 1.76, F104 1.76"}, "bonds_that_tie_it_to_the_surface_Å": {"Al16": [1.73, 1.75, 1.76, 1.76, 1.76]}, "bader_charges_e": {"Al16": 2.66}, "gap_eV": {"r²SCAN+rVV10": 6.76, "HSE06-D3(BJ)": 8.2}, "band_edges_from_the_vacuum_eV": {"r²SCAN+rVV10": {"highest_filled": -10.18, "lowest_empty": -3.42}, "HSE06-D3(BJ)": {"highest_filled": -11.37, "lowest_empty": -3.17}}, "dipole_e_Å": 0.0, "positions_Å": "Al16 10.92 3.88 14.53; F100 12.66 4.09 14.42; F101 10.80 5.52 15.13; F102 10.51 4.20 12.88; F103 9.29 3.56 15.10; F104 11.20 2.14 14.41"}, {"state": "the surface with 2 tfac on its Al atom and 2 F fewer", "formula": "Al₄₈C₁₀H₈O₄F₁₄₈", "other_starts_relaxed_by_dft_lie_higher_by_eV": [0.29], "bonded_neighbours_Å": {"Al16": "F102 1.77, F100 1.82, F103 1.83, F101 1.84, O205 1.83, O200 2.02"}, "bonds_that_tie_it_to_the_surface_Å": {"Al16": [1.77, 1.82, 1.83, 1.84]}, "ligands'_bonds_to_metal_atoms_Å": ["tfac: O191–Al31 1.81, O200–Al15 1.93, O200–Al16 2.02", "tfac: O205–Al16 1.83, O214–Al45 1.79"], "rise_from_its_starting_place_Å": 0.32, "bader_charges_e": {"Al16": 2.66, "O191": -1.33, "O200": -1.41, "O205": -1.35, "O214": -1.38, "sum over the ligands": -1.71}, "gap_eV": {"r²SCAN+rVV10": 3.33, "HSE06-D3(BJ)": 4.16}, "dipole_e_Å": 1.37}, {"state": "the surface with 3 tfac on its Al atom and 3 F fewer", "formula": "Al₄₈C₁₅H₁₂O₆F₁₅₀", "other_starts_relaxed_by_dft_lie_higher_by_eV": [0.27, 0.3, 0.38, 0.53, 0.54, 0.61, 0.68], "bonds_that_tie_it_to_the_surface_Å": {"Al16": [1.76, 1.94]}, "ligands'_bonds_to_metal_atoms_Å": ["tfac: O190–Al16 1.83, O199–Al31 1.82", "tfac: O204–Al15 1.83, F207–Al29 2.08, O213–Al16 1.97", "tfac: O218–Al16 1.83, F223–Al18 2.15, O227–Al45 1.84"], "rise_from_its_starting_place_Å": 1.56, "bader_charges_e": {"Al16": 2.67, "O190": -1.33, "O199": -1.34, "O204": -1.33, "O213": -1.3, "O218": -1.33, "O227": -1.34, "sum over the ligands": -2.59}, "gap_eV": {"r²SCAN+rVV10": 2.58, "HSE06-D3(BJ)": 3.39}, "band_edges_from_the_vacuum_eV": {"r²SCAN+rVV10": {"highest_filled": -6.18, "lowest_empty": -3.6}, "HSE06-D3(BJ)": {"highest_filled": -6.64, "lowest_empty": -3.25}}, "dipole_e_Å": 2.66}, {"state": "Htfac", "formula": "C₅H₅O₂F₃", "bonded_neighbours_Å": {"H1": "O11 1.02"}, "bader_charges_e": {"H1": 0.65, "O11": -1.19}}, {"state": "HF", "formula": "HF", "bonded_neighbours_Å": {"H1": "F2 0.92"}, "bader_charges_e": {"H1": 0.72, "F2": -0.72}}, {"state": "the surface without its Al atom and 3 F", "formula": "Al₄₇F₁₄₁", "other_starts_relaxed_by_dft_lie_higher_by_eV": [0.11, 0.18, 0.31], "bonded_neighbours_Å": {"F100": "Al14 1.70", "F101": "Al17 1.64", "Al35": "F176 1.64, F146 1.74, F91 1.78, F103 1.85, F141 1.87", "Al15": "F174 1.64, F98 1.77, F97 1.80, F99 1.82, F137 1.84", "Al17": "F101 1.64, F60 1.76, F114 1.81, F64 1.83, F102 1.83", "F99": "Al43 1.78, Al15 1.82", "Al43": "F170 1.73, F168 1.75, F172 1.76, F169 1.77, F99 1.78"}, "gap_eV": {"r²SCAN+rVV10": 6.02, "HSE06-D3(BJ)": 7.42}, "dipole_e_Å": 0.46, "positions_Å": "Al15 11.12 7.30 14.75; Al17 10.87 0.34 14.80; Al35 7.53 3.87 14.70; Al43 14.56 7.33 14.50; Al44 14.53 3.80 14.86; F99 12.89 7.02 15.03; F100 10.51 4.28 12.85; F101 11.01 1.89 15.33"}, {"state": "Al(tfac)₃", "formula": "AlC₁₅H₁₂O₆F₉", "bader_charges_e": {"Al1": 2.62, "O2": -1.3, "O11": -1.32, "O16": -1.3, "O25": -1.32, "O30": -1.3, "O39": -1.32}, "homo_lumo_gap_eV": {"r²SCAN+rVV10": 3.42, "HSE06-D3(BJ)": 4.26}, "positions_Å": "Al1 10.67 9.96 10.31; O2 10.86 8.71 8.91; C3 9.91 8.19 8.26; C4 10.38 7.45 7.01; F5 9.38 6.88 6.32; F6 11.01 8.30 6.18; F7 11.25 6.48 7.33; C8 8.56 8.24 8.55; C9 8.09 8.89 9.71; C10 6.64 8.87 10.06; O11 8.85 9.52 10.51; H12 7.85 7.74 7.90; H13 6.06 8.24 9.39; H14 6.26 9.89 10.02; H15 6.53 8.52 11.09; O16 10.17 11.26 9.03; C17 10.93 11.75 8.16; C18 10.18 12.52 7.07; F19 10.99 13.06 6.15; F20 9.32 11.70 6.44; F21 9.46 13.52 7.62; C22 12.31 11.66 8.10; C23 13.03 11.00 9.11; C24 14.53 10.98 9.08; O25 12.48 10.40 10.09; H26 12.84 12.13 7.29; H27 14.86 9.94 8.95; H28 14.94 11.59 8.29; H29 14.91 11.31 10.05; O30 11.16 8.64 11.55; C31 11.15 8.74 12.81; C32 11.51 7.43 13.52; F33 11.51 7.55 14.86; F34 12.72 7.01 13.14; F35 10.62 6.48 13.20; C36 10.87 9.87 13.56; C37 10.55 11.09 12.93; C38 10.29 12.31 13.75; O39 10.48 11.23 11.67; H40 10.90 9.82 14.63; H41 10.31 12.11 14.82; H42 9.32 12.73 13.47; H43 11.04 13.07 13.51"}, {"state": "AlF₃", "formula": "AlF₃", "bonded_neighbours_Å": {"Al1": "F4 1.63, F3 1.63, F2 1.63"}, "bader_charges_e": {"Al1": 2.6, "F4": -0.87}}, {"state": "the surface without its Al atom and 3 F, with its other metal atoms free to change sites", "formula": "Al₄₇F₁₄₁", "other_starts_relaxed_by_dft_lie_higher_by_eV": [0.34, 0.46, 0.76, 0.89], "bonded_neighbours_Å": {"Al44": "F101 1.77, F100 1.78, F99 1.81, F91 1.90, F102 1.93, F142 1.97", "F102": "Al17 1.89, Al44 1.93", "F99": "Al44 1.81, Al15 1.90", "F100": "Al44 1.78, Al14 1.80", "F101": "Al44 1.77, Al35 1.84", "Al35": "F177 1.63, F175 1.81, F104 1.82, F178 1.83, F101 1.84", "Al16": "F136 1.76, F149 1.78, F105 1.80, F178 1.82, F104 1.82, F103 1.83", "Al33": "F171 1.63, F148 1.77, F147 1.80, F172 1.81, F166 1.89"}, "gap_eV": {"r²SCAN+rVV10": 6.68, "HSE06-D3(BJ)": 8.1}, "dipole_e_Å": 0.27}]}, "run_times": ["r²SCAN+rVV10 relaxation in our DFT code, with the learned potential PET-MAD choosing the steps, 20 runs (188 to 231 atoms): 57 to 580 s each on 16 vCPUs (AMD EPYC, AMD EPYC 9755, Intel Xeon, Intel Xeon 6975P-C).", "r²SCAN+rVV10 single point in our DFT code, with a search for lower electronic states, 20 runs (188 to 231 atoms): 75 to 762 s each on 16 vCPUs (AMD EPYC, AMD EPYC 9755, Intel Xeon 6975P-C, Intel Xeon Platinum 8259CL).", "search for low forms with the learned potential PET-MAD and D3(BJ), 7 runs (188 to 231 atoms): 3,344 to 10,962 s each on 16 vCPUs (AMD EPYC, Intel Xeon).", "search for low forms with the learned potential PET-MAD and D3(BJ), 3 runs (188 to 192 atoms): 2,976 to 3,801 s each on 32 vCPUs (AMD EPYC).", "rev-vdW-DF2 single point in our DFT code, with a search for lower electronic states, 5 runs (188 to 231 atoms): 57 to 223 s each on 16 vCPUs (AMD EPYC, AMD EPYC 9755, Intel Xeon 6975P-C).", "RPBE single point in our DFT code, with a search for lower electronic states, 5 runs (188 to 231 atoms): 40 to 147 s each on 16 vCPUs (AMD EPYC, AMD EPYC 9755, Intel Xeon 6975P-C).", "HSE06-D3(BJ) single point in our DFT code, with a search for lower electronic states, 2 runs (188 to 192 atoms): 16 to 24 s each on one H200.", "ωB97M-V single point in our DFT code, with a search for lower electronic states, 2 runs (188 to 192 atoms): 45 to 52 s each on one H200.", "HSE06-D3(BJ) single point in our DFT code, with a search for lower electronic states, 3 runs (188 to 231 atoms): 25 to 29 s each on one H100.", "ωB97M-V single point in our DFT code, with a search for lower electronic states, 3 runs (188 to 231 atoms): 46 to 83 s each on one H100.", "search for a molecule's low forms with the learned potential OrbMol-v2, 4 runs (2 to 43 atoms): 16 to 428 s each on 8 vCPUs (AMD EPYC).", "r²SCAN+rVV10 relaxation of a molecule in our DFT code, with the learned potential OrbMol-v2 choosing the steps, 4 runs (2 to 43 atoms): 12 to 123 s each on 16 vCPUs (AMD EPYC).", "r²SCAN+rVV10 single point of a molecule in our DFT code, with a search for lower electronic states, 2 runs (15 to 43 atoms): 43 to 134 s each on 16 vCPUs (AMD EPYC, Intel Xeon).", "rev-vdW-DF2 single point of a molecule in our DFT code, with a search for lower electronic states, 2 runs (15 to 43 atoms): 20 to 50 s each on 16 vCPUs (AMD EPYC).", "RPBE single point of a molecule in our DFT code, with a search for lower electronic states, 2 runs (15 to 43 atoms): 10 to 30 s each on 16 vCPUs (AMD EPYC).", "HSE06-D3(BJ) single point of a molecule in our DFT code, with a search for lower electronic states (15 atoms): 19 s on one H200.", "ωB97M-V single point of a molecule in our DFT code, with a search for lower electronic states (15 atoms): 22 s on one H200.", "r²SCAN+rVV10 single point of a molecule in our DFT code, with a search for lower electronic states, 2 runs (2 to 4 atoms): 29 to 32 s each on 8 vCPUs (AMD EPYC).", "rev-vdW-DF2 single point of a molecule in our DFT code, with a search for lower electronic states, 2 runs (2 to 4 atoms): 18 s each on 8 vCPUs (AMD EPYC).", "RPBE single point of a molecule in our DFT code, with a search for lower electronic states, 2 runs (2 to 4 atoms): 9 to 10 s each on 8 vCPUs (AMD EPYC).", "HSE06-D3(BJ) single point of a molecule in our DFT code, with a search for lower electronic states, 2 runs (2 to 4 atoms): 19 to 20 s each on 8 vCPUs (AMD EPYC).", "ωB97M-V single point of a molecule in our DFT code, with a search for lower electronic states, 2 runs (2 to 4 atoms): 63 to 66 s each on 8 vCPUs (AMD EPYC).", "HSE06-D3(BJ) single point of a molecule in our DFT code, with a search for lower electronic states (43 atoms): 367 s on 16 vCPUs (Intel Xeon).", "a run of our DFT code that needed more memory (43 atoms): 228 s on 16 vCPUs (AMD EPYC 9755).", "ωB97M-V single point of a molecule in our DFT code, with a search for lower electronic states (43 atoms): 565 s on 32 vCPUs (AMD EPYC 9755).", "r²SCAN+rVV10 single point of the bulk crystal in our DFT code, with a search for lower electronic states (8 atoms): 4 s on 16 vCPUs (AMD EPYC).", "rev-vdW-DF2 single point of the bulk crystal in our DFT code, with a search for lower electronic states (8 atoms): 4 s on 16 vCPUs (AMD EPYC).", "RPBE single point of the bulk crystal in our DFT code, with a search for lower electronic states (8 atoms): 3 s on 16 vCPUs (AMD EPYC).", "HSE06-D3(BJ) single point of the bulk crystal in our DFT code, with a search for lower electronic states (8 atoms): 42 s on 16 vCPUs (AMD EPYC).", "ωB97M-V single point of the bulk crystal in our DFT code, with a search for lower electronic states (8 atoms): 23 s on one H200."]}